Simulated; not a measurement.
{"formula": "Sr2MgTeO6", "space_group": "C2/m", "property": "point defect", "of": {"defect": "Fe on Mg's site"}, "method": {"name": "r²SCAN supercell at one k-point, searched from several starting structures in PBEsol, corrected for its size, and set against HSE06's band edges", "program": "VASP 6.6.1, with our DFT code for the band edges and the permittivity, and pydefect 0.10.1 for the correction", "known_error": "Twenty-nine levels of Ti to Cu, nearly all in tetrahedral semiconductors, were 0.2 eV from measured ones on average, but both in gaps of over 3.5 eV were 0.8 too high; formation energies were 0.5 eV off for Schottky and Frenkel pairs, nearly all in halides, and a like calculation of neutral oxygen vacancies was 0.8 eV off."}, "notes": ["Charges from +4 to −4 were calculated, in a supercell of 60 atoms whose images lie 9.7 Å apart. There, at one mean-value k-point, away from Γ, VASP relaxed 48 defect structures with PBEsol, and then, with r²SCAN, the best at each charge that the defect held. A relaxation stops, often at its first step in the second functional, once it is predicted to gain under 4 meV more in the first or 8 meV in the second, and that gain is counted. One that runs out of steps may have up to 50 meV left. The size correction (after Kumagai and Oba) uses a static permittivity of 12.9 to 15.8 by axis.", "An electron that might trap itself beside it wasn't sought. Only the nearest neighbours are listed, so longer bonds may be left out.", "The remaining notes are on the crystal's structure and ground state.", "The gap in r²SCAN is typically 20 to 30% too narrow, by our tests."], "caution": "Some of these results are doubtful; see the notes after them.", "values": {"stable_charges": null, "transition_levels": null, "formation_energy_with_fermi_level_at_valence_band_top_eV": null, "formation_energy_with_fermi_level_in_mid_gap_eV": null}, "structure": {"cell": {"a": 9.694, "b": 5.596, "c": 5.63, "beta": 125.43}, "sites": [["Sr", "4i", 0.2499, 0, 0.7481], ["Mg", "2a", 0, 0, 0], ["Te", "2d", 0, 0.5, 0.5], ["O", "4i", 0.2594, 0, 0.2133], ["O", "8j", 0.024, 0.2584, 0.2842]], "relaxed_in": "r²SCAN", "starting_structure": "a calculated one from the Materials Project"}, "ground_state": {"method": "r²SCAN", "program": "our DFT code", "energy_above_hull_meV_per_atom": 0, "magnetic_order": "none"}, "notes_on_the_results": {"notes": ["The band edges are HSE06's, by our DFT code, 4.6 eV apart. Aligned by the mean electrostatic potential, HSE06's valence-band top lies 0.84 eV below r²SCAN's, and its conduction-band bottom 0.27 eV above r²SCAN's, whose gap is 3.47 eV with the supercell's settings. These values leave out spin–orbit coupling, which hardly changes the ground state's gap. Unless it is said below, a deep level stays put while those edges move, so its depth changes by that edge's shift.", "The defect's levels aren't settled, since at a charge of −4 a run didn't finish or didn't settle.", "The study goes on without counting those runs of the defect, so none of the numbers below is settled. As the Fermi level rises through the gap, the defect's charge goes from +3 to +1, then 0, then −2. (+3/+1) lies 0.47 eV above the valence-band top and 4.12 eV below the conduction-band bottom. It takes more than one electron at once, but there the charge +2 lies 0.02 eV higher, so near that a negative U isn't shown. (+1/0) lies 3.09 eV above the valence-band top and 1.49 eV below the conduction-band bottom. (0/−2) lies 4.53 eV above the valence-band top and 0.05 eV below the conduction-band bottom. It takes more than one electron at once (negative U), and there the charge −1 lies 0.12 eV higher.", "At a charge of 0, with four unpaired electrons and 91% of the atoms' spin on one Fe, it has 6 O at 2.08 Å, where Mg had 6 O at 2.07 Å. At a charge of +1, with five unpaired electrons and 84% of the atoms' spin on one Fe, it has 6 O at 2.02 Å, where Mg had 6 O at 2.07 Å. At a charge of −2, with four unpaired electrons and 90% of the atoms' spin on one Fe, it has 6 O at 1.86 to 2.15 Å, where Mg had 6 O at 2.07 Å. At a charge of +3, with three unpaired electrons and 87% of the atoms' spin on one Fe, it has 6 O at 1.89 to 1.93 Å, where Mg had 6 O at 2.07 Å.", "Formation energy, not settled: 0.08 eV with the Fermi level in mid-gap (−3.14 eV at the valence-band top and 0.78 eV at the conduction-band bottom), under the conditions of growth that favour the defect most, with chemical potentials, counted from the elements at 0 K, of −1.38 eV for Fe and −4.42 eV for Mg, in equilibrium with solid SrTeO₃ from the Materials Project and solid Sr₃Fe₂TeO₉ from the Materials Project. Where the energy is below zero, the defect would form until it had moved the Fermi level.", "At a charge of 0 the defect can capture a hole from the valence-band top, which frees 3.09 eV. Its luminescence isn't settled, since its levels aren't, so these numbers are only for information. The atoms then move, by 1.5 amu^½ Å in mass-weighted distance, and give 0.88 eV to phonons, so the emission peaks at 2.21 eV. Of that relaxation, 0.46 eV is the correction for the cell's size, mostly for the ions' polarisation beyond it. The motion and its forces are only those within the cell. By the forces that set off that motion, the phonons' mean energy is 81 meV, and so the Huang–Rhys factor is 11. That makes the band 0.63 eV wide at half its height in the cold, and 0.66 eV at 300 K. The two states' parabolas cross 1.4 eV up, which is the classical barrier to capture without light. Any error in HSE06's gap passes into these energies.", "At a charge of −4 at least one starting structure didn't settle, or rearranged the whole cell, and is left out. Where Fe has a partly filled d or f shell, its levels are less sure, since r²SCAN misplaces such a shell. That near the conduction-band bottom, and at so high a charge, (0/−2) may not lie in the gap at all, given the error of the correction for the cell's size. (0/−2) lies inside r²SCAN's own conduction band, and is in the gap only if it really stays put while that edge moves to HSE06's."]}, "run_times": {"this_property": ["Our DFT code, r²SCAN single point (10 atoms, 4×4×4 k-mesh): 4 s on 4 vCPUs (Intel Xeon 6975P-C).", "Our DFT code, HSE06 single point with band energies (10 atoms, 48 k-points, bands at 2 k-points): 35 s on 16 vCPUs (AMD EPYC).", "Our DFT code, r²SCAN single point with band energies (10 atoms, 162 k-points, bands at 4 k-points): 7 s on 4 vCPUs (AMD EPYC).", "Our DFT code, r²SCAN DFPT Γ-point phonons, permittivity and Born charges with their ground state (10 atoms, 4×4×4 k-mesh, further k-points of its own for the field's response): 88 s on 4 vCPUs (Intel Xeon Platinum 8488C).", "pydefect, finite-size charge corrections, 53 runs: 2 to 3 s each on 4 vCPUs, summing to 2.1 min.", "Its runs, timed or not, include those on the perfect crystal, and any on an element, but not those behind its hull of competing phases."]}}